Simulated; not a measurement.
{"formula": "Co3(PO4)2", "space_group": "P2_1/c", "property": "altermagnetism and spin splitting", "method": {"name": "r²SCAN+U (U = 2.3 eV on Co)", "program": "dft", "known_error": "Its classing of a given order agreed with a second analysis for all 137 antiferromagnets in our tests, so it is as sure as the calculated order and structure."}, "notes": ["These values belong to the calculated collinear order, which may well not be the real one, and another order would have others.", "The remaining notes are on the crystal's structure and ground state.", "In our tests on oxides, the gap in r²SCAN with a U missed measured ones by 0.5 eV on average, and was about as often too wide as too narrow.", "r²SCAN+U can choose the wrong magnetic order, or give one to a crystal that really has none."], "values": {"is_altermagnet": false, "largest_spin_moment_within_a_sphere_μB": 2.64, "best_other_order_less_best_altermagnet_meV_per_magnetic_atom": -0.8}, "measured": ["Measured: ordered moment 3.77 μB (single crystal, for Co, 4.2 K, single-crystal neutron diffraction).", "Measured: ordered moment 3.49 μB (single crystal, for Co, 4.2 K, single-crystal neutron diffraction)."], "structure": {"cell": {"a": 5.071, "b": 8.379, "c": 8.824, "beta": 120.94}, "sites": [["Co", "2a", 0, 0, 0], ["Co", "4e", 0.0224, 0.1393, 0.6153], ["P", "4e", 0.3393, 0.695, 0.3021], ["O", "4e", 0.1903, 0.6371, 0.7432], ["O", "4e", 0.1893, 0.58, 0.1427], ["O", "4e", 0.2697, 0.6428, 0.4444], ["O", "4e", 0.3132, 0.197, 0.125]], "relaxed_in": "r²SCAN+U (U = 2.3 eV on Co)", "starting_structure": "a measured one from the Crystallography Open Database"}, "ground_state": {"method": "r²SCAN+U", "program": "dft", "energy_above_hull_meV_per_atom": 0, "magnetic_order": "antiferromagnetic"}, "notes_on_the_results": {"notes": ["In the calculated order, spins are parallel out to 3.17 Å, and opposed in all of the Co1–Co2 pairs at 3.65 Å and in none at 4.49 Å. An element's sites are numbered as they come in the structure. The real crystal's pattern can be another.", "It isn't an altermagnet, since a translation takes one spin's atoms to the other's, which makes the two spins' bands the same at every k-point. Of the orders that were searched, the best altermagnet lies 0.8 meV per Co higher. That compares the best order of each sort on the structure and k-points of the search's rougher runs, and so leaves out what each gains by relaxing."]}}